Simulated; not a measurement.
{"material": "amorphous SiO₂/largely crystalline HfO₂ with an oxide layer of 75% Al and 25% Ti", "family": "dipole layers between amorphous silica and largely crystalline hafnia", "design": {"dopant": "Al", "codopant": "Ti", "share": 25}, "added_cations_1e14_per_cm2": {"Al": 5.44, "Ti": 1.81}, "method": "Learned potentials made this structure. NEP89 quenched the two films, and PET-MAD relaxed them, and then, with every mass set to 25 u, melted the middle of the stack at 5000 K, held it at 3200 K for 4.5 ps, cooled it to 1400 K in 9 ps and then to 100 K, and relaxed it. r²SCAN at 500 eV (PAW, Γ point, dipole correction) then relaxed it for up to 12 steps, towards 0.12 eV/Å. Atoms tagged 0 stayed where the potentials put them, and those tagged 2 moved as one body. The undoped stacks' and crystalline oxides' values were calculated beforehand in the DFT code, with the same PAW files. A threshold shift is the vacuum step of a blank, which is the same stack with a layer of HfO₂, less this stack's.", "check_against_measurements": "This method missed its check: for six elements, differences between mean shifts were 0.32 V off, where 0.25 was allowed and predicting no change gives 0.44. That supports a large change's direction, and not its size. The other quantities are unchecked. Measured with Al alone, in other stacks: +40 mV for each 10¹⁴/cm² (Suarez-Segovia et al., IEEE Electron Device Letters), and +0.12 V for 0.56 nm of its oxide (Zheng et al., IEEE Transactions on Electron Devices, 2022). Measured with Ti alone, in other stacks: about +0.25 V for 1 nm of its oxide (Maeng et al., Applied Physics Letters 96, 082905, 2010).", "limits": "There is no silicon channel, gate metal or fixed charge, and the layer was put at the interface by hand. The potentials have no explicit long-range electrostatics. PET-MAD's energies favour large dipoles more than r²SCAN's do, so it probably exaggerates differences between layers. The slab's free faces can set its gap. The melt's height is fixed by an assumed volume for each oxide, which the added thickness mostly repeats.", "note": "This is one small glass. Its step scatters from glass to glass by 0.6 to 1.2 V, depending on the layer, so only the mean of many is a prediction. A state's shares are as the DFT code divides it among the atoms, and another division would give other shares.", "zero_of_the_shifts": "The blank only adds HfO₂ to HfO₂, which should shift nothing, yet its vacuum step lies 0.26 ± 0.05 V from that of the stack with no layer, for an unknown cause. So the zero of these shifts is unsure by about that much, and those from the blank were mostly more negative than the measured ones.", "threshold_shift_of_all_cells_V": {"mean": 0.167, "standard_error": 0.069, "cells": 128, "mean_from_the_stack_with_no_layer": 0.431}, "r2SCAN": {"vacuum_step_hafnia_less_silica_eV": -1.27, "slab_gap_eV": 3.572, "highest_filled_state_shares": {"Si": 0.0, "O": 0.95, "Hf": 0.05, "Al": 0.0, "Ti": 0.0}, "lowest_empty_state_shares": {"Si": 0.0, "O": 0.24, "Hf": 0.05, "Al": 0.01, "Ti": 0.7}, "threshold_shift_V": -0.822, "largest_force_left_eV_per_angstrom": 0.083, "dopants": {"Al": {"effective_coordination_number": 4.12, "oxygen_bond_angstrom": 1.786, "share_of_its_oxygens_on_Si": 0.15, "share_of_its_oxygens_on_Hf": 0.8}, "Ti": {"effective_coordination_number": 4.26, "oxygen_bond_angstrom": 1.865, "share_of_its_oxygens_on_Si": 0.0, "share_of_its_oxygens_on_Hf": 0.67}}, "Si_O_Si_bridges": 44, "oxygens_on_one_Si": 9, "O_O_bonds": 0}, "structure_from_the_learned_potentials": {"cell_angstrom": [10.5, 10.5, 29.0], "elements": "Si O Si Si Si O O O O Si O O Si O O O O O Si O O Si O O Si Si O Si O Si O O O O Si O O Si O Si O O O Si Si O Si Si Si O Si O O O Si O O O O O O O O Si O O O O O Si O O O Hf Hf Hf Hf Hf Hf O Hf O Hf O O O O O Hf Hf O O O O Hf O O O Hf O O O O O Hf O O O O Hf Hf Hf Hf O O O O O O O O Hf O Hf O O O Hf O O O O Hf O O O O Hf O Hf O O Hf O O O O Al O Ti O O Al Ti Al Al O O O Al O O O Al O", "tags": "111101100011101111100011001001100010010001111001001111000110010000110111121221211111212122211222211112121211212212112211112112211122112222221222111111111111111111111", "positions_angstrom": [[9.231, 8.484, 11.92], [9.725, 10.013, 12.125], [6.374, 7.723, 11.893], [2.324, 7.335, 9.648], [8.864, 7.868, 6.528], [10.243, 2.09, 12.068], [1.426, 6.288, 10.521], [5.533, 2.681, 6.865], [7.373, 4.471, 6.225], [2.384, 2.802, 9.081], [2.018, 6.403, 13.218], [9.225, 3.784, 10.411], [5.613, 4.855, 11.834], [10.433, 10.126, 8.756], [4.488, 10.222, 10.801], [8.868, 1.083, 10.036], [9.144, 8.184, 10.337], [3.324, 1.77, 9.864], [7.933, 7.462, 9.549], [9.747, 3.645, 5.576], [7.304, 3.575, 8.669], [9.928, 2.061, 5.957], [6.382, 6.176, 12.349], [10.328, 7.402, 12.471], [4.35, 5.27, 8.985], [6.373, 3.944, 7.376], [2.69, 8.487, 10.673], [0.784, 9.171, 7.744], [3.167, 4.187, 8.866], [0.909, 6.212, 12.054], [0.407, 4.662, 12.198], [6.188, 0.344, 5.847], [8.029, 0.079, 7.692], [1.421, 7.861, 8.43], [0.066, 3.422, 11.197], [2.064, 2.247, 7.618], [4.922, 0.519, 8.199], [6.378, 2.045, 11.952], [10.311, 8.581, 6.607], [8.949, 4.845, 6.358], [3.718, 6.763, 9.065], [4.28, 4.514, 12.682], [7.738, 8.336, 12.576], [8.514, 4.502, 9.201], [4.685, 0.921, 9.769], [1.906, 10.106, 7.061], [2.13, 1.106, 6.484], [9.154, 0.959, 11.635], [5.07, 1.144, 6.699], [5.334, 5.141, 7.717], [3.706, 9.172, 11.722], [4.944, 8.298, 12.335], [5.92, 1.734, 10.418], [7.96, 5.881, 9.794], [7.746, 10.481, 6.086], [3.649, 1.097, 5.901], [9.071, 6.394, 5.853], [5.216, 5.027, 10.295], [6.685, 3.645, 11.984], [9.815, 1.931, 7.586], [0.899, 1.515, 5.486], [0.208, 9.112, 15.361], [9.45, 4.824, 7.915], [9.256, 0.728, 8.524], [8.181, 7.773, 8.013], [7.981, 8.925, 5.646], [5.272, 1.77, 13.104], [7.722, 1.22, 12.324], [8.751, 1.072, 5.369], [4.193, 6.664, 16.275], [6.558, 7.942, 10.272], [1.148, 3.091, 10.059], [7.066, 7.631, 18.604], [7.118, 9.21, 23.202], [7.051, 5.791, 19.453], [8.868, 6.626, 22.103], [5.366, 1.374, 22.1], [7.465, 5.039, 15.974], [5.366, 6.624, 22.104], [4.284, 3.408, 18.165], [3.494, 0.122, 19.547], [8.676, 1.343, 15.48], [0.264, 2.284, 18.701], [1.865, 2.125, 17.466], [1.865, 0.005, 23.571], [1.107, 4.281, 18.617], [0.121, 5.217, 21.624], [3.509, 5.204, 15.462], [0.117, 9.213, 23.203], [1.866, 6.624, 22.107], [0.114, 10.467, 21.619], [1.954, 6.653, 20.018], [5.877, 9.824, 15.637], [3.615, 10.462, 21.616], [0.117, 3.96, 23.204], [7.118, 2.487, 21.813], [1.864, 2.811, 23.628], [3.363, 2.513, 15.516], [6.941, 8.256, 16.706], [6.899, 10.194, 17.978], [8.918, 6.168, 20.013], [8.868, 8.062, 23.63], [8.434, 6.91, 16.036], [5.366, 0.003, 23.573], [6.944, 9.446, 19.734], [0.118, 7.743, 21.812], [2.22, 9.109, 19.213], [2.742, 10.124, 15.663], [8.865, 0.003, 23.577], [3.664, 7.494, 19.228], [8.868, 1.375, 22.102], [3.617, 9.21, 23.201], [0.049, 9.914, 19.547], [1.867, 8.064, 23.631], [5.298, 1.276, 19.883], [8.479, 9.48, 16.287], [7.119, 10.46, 21.617], [3.616, 7.736, 21.815], [4.901, 9.054, 19.817], [8.891, 9.035, 19.913], [10.491, 0.305, 17.74], [2.751, 3.971, 17.179], [0.116, 2.495, 21.81], [1.957, 8.551, 14.481], [9.428, 1.27, 19.878], [7.118, 7.737, 21.814], [8.864, 5.253, 23.574], [4.617, 3.298, 14.204], [1.739, 1.16, 19.953], [1.147, 4.073, 15.492], [5.367, 2.811, 23.627], [3.613, 5.21, 21.621], [0.285, 5.985, 19.268], [5.215, 6.392, 19.996], [7.114, 5.211, 21.619], [3.616, 2.488, 21.813], [5.365, 5.252, 23.577], [3.615, 3.959, 23.204], [8.868, 2.811, 23.63], [1.864, 1.376, 22.099], [0.987, 6.839, 15.465], [5.367, 8.062, 23.627], [7.117, 3.959, 23.202], [1.867, 5.254, 23.583], [8.929, 4.226, 14.897], [9.627, 3.09, 17.292], [7.282, 4.693, 17.907], [5.214, 1.949, 18.209], [10.496, 7.406, 17.962], [7.193, 0.613, 16.28], [6.424, 2.035, 16.968], [0.594, 1.328, 15.224], [4.276, 9.71, 16.42], [10.033, 3.004, 15.561], [10.095, 7.623, 16.248], [2.188, 1.282, 15.942], [4.558, 8.194, 17.349], [6.16, 4.013, 14.993], [5.843, 6.513, 16.063], [9.941, 0.095, 15.976], [4.167, 0.527, 17.656], [3.605, 7.732, 15.184], [2.722, 9.534, 12.936], [1.845, 5.512, 14.766], [3.385, 6.11, 17.657]]}, "structure_after_r2SCAN": {"cell_angstrom": [10.5, 10.5, 29.0], "elements": "Si O Si Si Si O O O O Si O O Si O O O O O Si O O Si O O Si Si O Si O Si O O O O Si O O Si O Si O O O Si Si O Si Si Si O Si O O O Si O O O O O O O O Si O O O O O Si O O O Hf Hf Hf Hf Hf Hf O Hf O Hf O O O O O Hf Hf O O O O Hf O O O Hf O O O O O Hf O O O O Hf Hf Hf Hf O O O O O O O O Hf O Hf O O O Hf O O O O Hf O O O O Hf O Hf O O Hf O O O O Al O Ti O O Al Ti Al Al O O O Al O O O Al O", "tags": "111101100011101111100011001001100010010001111001001111000110010000110111121221211111212122211222211112121211212212112211112112211122112222221222111111111111111111111", "positions_angstrom": [[9.323, 8.44, 11.917], [9.787, 9.989, 12.065], [6.456, 7.736, 11.883], [2.331, 7.342, 9.663], [8.864, 7.868, 6.528], [10.275, 2.082, 12.063], [1.476, 6.285, 10.561], [5.533, 2.681, 6.865], [7.373, 4.471, 6.225], [2.384, 2.802, 9.081], [2.146, 6.342, 13.255], [9.256, 3.827, 10.422], [5.666, 4.853, 11.836], [10.433, 10.126, 8.756], [4.485, 10.224, 10.794], [8.885, 1.103, 10.032], [9.231, 8.088, 10.341], [3.347, 1.788, 9.865], [7.975, 7.451, 9.55], [9.747, 3.645, 5.576], [7.304, 3.575, 8.669], [9.928, 2.061, 5.957], [6.461, 6.18, 12.29], [10.411, 7.371, 12.508], [4.35, 5.27, 8.985], [6.373, 3.944, 7.376], [2.712, 8.478, 10.712], [0.784, 9.171, 7.744], [3.167, 4.187, 8.866], [1.002, 6.186, 12.113], [0.476, 4.64, 12.217], [6.188, 0.344, 5.847], [8.029, 0.079, 7.692], [1.421, 7.861, 8.43], [0.088, 3.427, 11.208], [2.064, 2.247, 7.618], [4.922, 0.519, 8.199], [6.436, 2.03, 11.946], [10.311, 8.581, 6.607], [8.949, 4.845, 6.358], [3.718, 6.763, 9.065], [4.418, 4.534, 12.813], [7.829, 8.318, 12.577], [8.514, 4.502, 9.203], [4.701, 0.924, 9.771], [1.906, 10.106, 7.061], [2.13, 1.106, 6.484], [9.2, 0.943, 11.623], [5.07, 1.144, 6.699], [5.334, 5.141, 7.717], [3.76, 9.158, 11.736], [5.024, 8.309, 12.328], [5.951, 1.711, 10.422], [7.911, 5.87, 9.768], [7.746, 10.481, 6.086], [3.649, 1.097, 5.901], [9.071, 6.394, 5.853], [5.175, 4.996, 10.322], [6.739, 3.636, 11.96], [9.815, 1.931, 7.586], [0.899, 1.515, 5.486], [0.553, 9.066, 15.528], [9.45, 4.824, 7.915], [9.256, 0.728, 8.524], [8.181, 7.773, 8.013], [7.981, 8.925, 5.646], [5.365, 1.766, 13.126], [7.774, 1.197, 12.323], [8.751, 1.072, 5.369], [4.536, 6.633, 16.378], [6.629, 8.002, 10.271], [1.148, 3.075, 10.056], [7.464, 7.592, 18.765], [7.528, 9.219, 23.361], [7.448, 5.755, 19.606], [9.278, 6.634, 22.262], [5.776, 1.383, 22.259], [7.777, 4.972, 16.104], [5.776, 6.632, 22.263], [4.67, 3.419, 18.261], [3.908, 0.109, 19.712], [9.05, 1.276, 15.648], [0.661, 2.266, 18.847], [2.249, 2.099, 17.601], [2.275, 0.014, 23.73], [1.483, 4.256, 18.767], [0.531, 5.226, 21.782], [3.83, 5.176, 15.569], [0.527, 9.221, 23.361], [2.276, 6.633, 22.266], [0.523, 10.475, 21.777], [2.353, 6.646, 20.167], [6.271, 9.813, 15.81], [4.025, 10.47, 21.775], [0.527, 3.969, 23.363], [7.528, 2.496, 21.971], [2.274, 2.819, 23.787], [3.733, 2.481, 15.659], [7.304, 8.203, 16.864], [7.277, 10.153, 18.177], [9.312, 6.13, 20.167], [9.278, 8.07, 23.788], [8.774, 6.851, 16.169], [5.776, 0.011, 23.732], [7.372, 9.379, 19.912], [0.528, 7.752, 21.971], [2.621, 9.103, 19.37], [3.136, 10.095, 15.819], [9.275, 0.012, 23.736], [4.063, 7.466, 19.36], [9.278, 1.384, 22.261], [4.027, 9.219, 23.36], [0.475, 9.91, 19.722], [2.276, 8.073, 23.79], [5.663, 1.324, 20.048], [8.852, 9.427, 16.491], [7.529, 10.469, 21.776], [4.026, 7.745, 21.974], [5.299, 9.041, 19.947], [9.327, 9.004, 20.082], [10.875, 0.278, 17.907], [3.118, 3.956, 17.299], [0.526, 2.503, 21.968], [2.298, 8.546, 14.648], [9.832, 1.269, 20.042], [7.528, 7.746, 21.972], [9.274, 5.261, 23.733], [4.891, 3.308, 14.297], [2.143, 1.154, 20.106], [1.496, 4.026, 15.565], [5.777, 2.819, 23.786], [4.023, 5.218, 21.78], [0.684, 5.959, 19.43], [5.617, 6.389, 20.147], [7.524, 5.22, 21.778], [4.026, 2.496, 21.972], [5.775, 5.26, 23.735], [4.025, 3.968, 23.363], [9.278, 2.82, 23.789], [2.274, 1.385, 22.258], [1.344, 6.801, 15.599], [5.777, 8.07, 23.786], [7.527, 3.967, 23.361], [2.276, 5.262, 23.742], [9.244, 4.151, 15.046], [10.017, 3.049, 17.42], [7.651, 4.672, 18.053], [5.608, 1.969, 18.374], [10.871, 7.317, 18.084], [7.582, 0.578, 16.487], [6.881, 2.027, 17.197], [0.962, 1.268, 15.378], [4.674, 9.739, 16.596], [10.389, 2.956, 15.69], [10.442, 7.56, 16.384], [2.557, 1.256, 16.076], [4.925, 8.178, 17.454], [6.479, 3.948, 15.084], [6.185, 6.461, 16.193], [10.313, 0.05, 16.155], [4.57, 0.541, 17.819], [3.936, 7.658, 15.258], [2.841, 9.511, 13.007], [2.155, 5.481, 14.835], [3.756, 6.092, 17.776]]}, "run_times": ["melt and quench of 2 cells with the learned potential PET-MAD, 64 runs (165 atoms): 2,324 to 6,083 s each on 4 vCPUs (AMD EPYC, Intel Xeon).", "r²SCAN relaxation, 128 runs (165 atoms): 109 to 715 s each on 16 vCPUs (AMD EPYC, Intel Xeon).", "HSE06 single point, 4 runs (165 atoms): 461 to 932 s each on 16 vCPUs (AMD EPYC, Intel Xeon)."]}